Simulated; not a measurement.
{"formula": "Sc2Rh3Ir3B4", "space_group": "P2/m", "property": "electric field gradients and quadrupole couplings", "method": {"name": "r²SCAN", "program": "dft", "known_error": "These runs use the DFT code's usual PAW data, as the ground state did."}, "notes": ["The gradients are for atoms at rest. Vzz is the tensor's principal value of largest size. A coupling is the size of eQVzz/h, for the isotope's tabulated quadrupole moment Q (Stone, IAEA, INDC(NDS)-0833, 2021). A site's number counts its element's sites in the structure's order.", "Spin–orbit coupling is left out, which can move the gradients at and beside Ir. In our tests it moved some heavy elements' by next to nothing, and Bi's in Bi₂Se₃ by over half.", "The gradients are those of the magnetic state, whose order, uneven filling of the orbitals or slight distortion can give a site a gradient or an asymmetry that the structure's symmetry forbids. Where it makes a site's atoms differ, the largest is given. An NQR line leaves out the hyperfine field of that order, which would split it.", "The remaining notes are on the crystal's structure and ground state.", "r²SCAN can give a metal moments that are too large, or that the real one lacks, and can choose the wrong order."], "caution": "Some of these results are doubtful; see the notes after them.", "values": {"sites": {"Sc": {"Vzz_1e21_V_per_m2": -0.43, "asymmetry": 0.23, "isotope": "45Sc", "quadrupole_coupling_size_MHz": 2.28, "highest_NQR_line_MHz": 0.485}, "Rh1": {"Vzz_1e21_V_per_m2": 3.11, "asymmetry": 0.38}, "Rh2": {"Vzz_1e21_V_per_m2": 2.63, "asymmetry": 0.41}, "Rh3": {"Vzz_1e21_V_per_m2": 2.18, "asymmetry": 0.54}, "Ir1": {"Vzz_1e21_V_per_m2": 9.44, "asymmetry": 0.85, "Vzz_axis": "along b", "isotope": "191Ir", "quadrupole_coupling_size_MHz": 186, "highest_NQR_line_MHz": 104}, "Ir2": {"Vzz_1e21_V_per_m2": -9.46, "asymmetry": 0.89, "Vzz_axis": "along c", "isotope": "191Ir", "quadrupole_coupling_size_MHz": 187, "highest_NQR_line_MHz": 105}, "B1": {"Vzz_1e21_V_per_m2": -0.09, "asymmetry": 0.52, "isotope": "11B", "quadrupole_coupling_size_MHz": 0.083, "highest_NQR_line_MHz": 0.044}, "B2": {"Vzz_1e21_V_per_m2": -0.09, "asymmetry": 0.5, "isotope": "11B", "quadrupole_coupling_size_MHz": 0.092, "highest_NQR_line_MHz": 0.048}}}, "structure": {"cell": {"a": 5.479, "b": 2.913, "c": 9.543, "beta": 90.17}, "sites": [["Sc", "2m", 0.2513, 0, 0.2519], ["Rh", "1b", 0, 0.5, 0], ["Rh", "1e", 0.5, 0.5, 0], ["Rh", "1f", 0, 0.5, 0.5], ["Ir", "1h", 0.5, 0.5, 0.5], ["Ir", "2n", 0.2473, 0.5, 0.7508], ["B", "2m", 0.2482, 0, 0.5839], ["B", "2m", 0.2498, 0, 0.918]], "relaxed_in": "r²SCAN", "starting_structure": "a calculated one, made by putting other elements into a structure from the Materials Project or the Crystallography Open Database and relaxing it with the learned potential PET-OMat"}, "ground_state": {"method": "r²SCAN", "program": "dft", "energy_above_hull_meV_per_atom": 51, "magnetic_order": "antiferromagnetic", "kind_of_order_is_decided_in_this_method": false}, "notes_on_the_results": {"notes": ["By Löwdin's projections in the DFT code, Ir1's d orbitals hold 7.87 electrons, and dxy + dx²−y² − (dxz + dyz)/2 − dz² is +0.16, with z along the axis of Vzz; Ir2's d orbitals hold 7.87 electrons, and dxy + dx²−y² − (dxz + dyz)/2 − dz² is +0.26, with z along the axis of Vzz. These counts move charge from anions to cations, so they compare only between sites with like neighbours, and to about 0.03 electron. A positive imbalance makes Vzz more positive, but uneven p orbitals, which aren't counted, often outweigh it.", "The gradient at Ir1 and Ir2 is less sure than the known error says.", "At Sc, Rh1, Rh2, Rh3, B1 and B2, a coarser mesh of k-points may change the gradient by up to a quarter, or by 0.04 × 10²¹ V/m² where it is small.", "Where the asymmetry is near 1, Vzz's sign and axis say little.", "The remaining notes are on the crystal's structure and ground state.", "The magnetic order is undecided, since the lowest states are too close to rank with confidence."]}, "run_times": {"this_property": ["r²SCAN single point with electric field gradients (12 atoms, 1,224 k-points, spin-polarised): 2.2 min on 16 vCPUs (Intel Xeon).", "r²SCAN single point with electric field gradients on a coarser k-mesh as a check (12 atoms, 560 k-points, spin-polarised): 1.7 min on 16 vCPUs (Intel Xeon).", "r²SCAN single point (12 atoms, 576 k-points, spin-polarised): 77 s on 16 vCPUs (AMD EPYC).", "Together these used 83 vCPU-minutes."]}}